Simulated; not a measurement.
{"formula": "Ta2Pt", "space_group": "Fmmm", "property": "electric field gradients and quadrupole couplings", "method": {"name": "r²SCAN", "program": "dft", "known_error": "These runs use's own PAW data, which differ from the ground state's."}, "notes": ["The gradients are for atoms at rest. Vzz is the tensor's principal value of largest size. A coupling is the size of eQVzz/h, for the isotope's tabulated quadrupole moment Q (Stone, IAEA, INDC(NDS)-0833, 2021).", "Spin–orbit coupling is left out, which can move the gradients at and beside Ta and Pt. In our tests it moved some heavy elements' by next to nothing, and Bi's in Bi₂Se₃ by over half.", "We haven't compared a gradient at Pt with measurement, so the known error doesn't cover it."], "caution": "Some of these results are doubtful; see the notes after them.", "values": {"sites": {"Ta": {"Vzz_1e21_V_per_m2": 3.56, "asymmetry": 0.79, "isotope": "181Ta", "quadrupole_coupling_size_MHz": 273, "highest_NQR_line_MHz": 54.6}, "Pt": {"Vzz_1e21_V_per_m2": -13.1, "asymmetry": 0.14, "Vzz_axis": "along c"}}}, "structure": {"cell": {"a": 3.818, "b": 4.16, "c": 12.739}, "sites": [["Ta", "8i", 0, 0, 0.3384], ["Pt", "4a", 0, 0, 0]], "relaxed_in": "r²SCAN", "starting_structure": "a guess, made by putting other elements into a structure that a learned potential had relaxed, and scaling its cell"}, "ground_state": {"method": "r²SCAN", "program": "dft", "energy_above_hull_meV_per_atom": 70, "magnetic_order": "none"}, "notes_on_the_results": {"notes": ["By Löwdin's projections in the DFT code, Pt's d orbitals hold 8.87 electrons, and dxy + dx²−y² − (dxz + dyz)/2 − dz² is +0.02, with z along the axis of Vzz. These counts move charge from anions to cations, so they compare only between sites with like neighbours, and to about 0.03 electron. A positive imbalance makes Vzz more positive, but uneven p orbitals, which aren't counted, often outweigh it.", "The gradient at Pt is what is left of large parts that cancel.", "At Ta, a coarser mesh of k-points may change the gradient by up to a quarter, or by 0.04 × 10²¹ V/m² where it is small.", "The remaining notes are on the crystal's structure and ground state.", "Another structure of this formula, one built by analogy with a form of Nb₂Pt, in space group P4_2/mnm, lies 65 meV per atom below the crystal."]}, "run_times": {"this_property": ["r²SCAN single point with electric field gradients (3 atoms, 19,773 k-points): 90 s on 4 vCPUs (AMD EPYC).", "r²SCAN single point with electric field gradients on a coarser k-mesh as a check (3 atoms, 9,000 k-points): 1.7 min on 4 vCPUs (Intel Xeon).", "r²SCAN single point (3 atoms, 4,608 k-points): 18 s on 4 vCPUs (AMD EPYC).", "Together these used 14 vCPU-minutes."]}}